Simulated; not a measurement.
{"formula": "Zn", "space_group": "P6_3/mmc", "property": "relaxed structure and ground state", "method": {"name": "OFR2", "program": "VASP 6.6.1", "in_general": "The crystal is relaxed with density functional theory in VASP, a plane-wave PAW code, using OFR2, a meta-GGA functional that takes the density's Laplacian in place of the orbitals' kinetic energy, with spin. DFT starts from a learned potential's guess (PET-MAD or PET-OMat) where that lies near the starting structure, and from the starting structure too where the guess goes far. A few collinear magnetic orders are tried wherever a moment survives, and the relaxation keeps the starting symmetry unless such an order lowers it. All this is at 0 K, for perfectly ordered crystals, without zero-point energy, spin–orbit coupling, a Hubbard U or long-range dispersion forces. VASP gives the energies, forces and stresses, and our own optimiser moves the atoms and the cell, with the stress corrected for the finite cutoff. In our tests 14 of 17 magnets with up to four atoms gave a result, for 4 to 38 core-hours each, and most larger ones hadn't after three hours on 16 CPUs. Its stress missed its energy's slope by enough to move the volumes of elemental H, Mn and Fe by 4 to 5%, and its forces on Zr were noisy by up to 0.08 eV/Å. Two elements that it doesn't take here converged in it to energies that seem too low by over 0.1 eV per atom, and a compound could do the same."}, "caution": "Some of these results are doubtful; see the notes after them.", "structure": {"cell": {"a": 2.579, "c": 4.935}, "sites": [["Zn", "2c", "1/3", "2/3", 0.25]], "relaxed_in": "OFR2", "starting_structure": "a measured one from the Crystallography Open Database", "before_relaxation": {"space_group": "P6_3/mmc", "cell": {"a": 2.665, "c": 4.947}, "sites": [["Zn", "2c", "1/3", "2/3", 0.25]]}}, "values": {"volume_Å3_per_atom": 14.21, "density_g_per_cm3": 7.64, "formation_energy_eV_per_atom": -0.003, "band_gap_eV": 0.0, "magnetic_order": "none"}, "measured": ["Measured at an unlisted temperature: a = 2.665 Å and c = 4.947 Å (Wyckoff, Crystal Structures, volume 1, 1963; COD 9008522). The relaxed volume is 6.6% smaller."], "notes_on_the_results": {"notes": ["Relaxed Zn: space group P6_3/mmc, 2 atoms in the primitive cell, 14.21 Å³ per atom, 7.64 g/cm³", "Neighbours: Zn has 12 Zn (6 at 2.58 and 6 at 2.88 Å) [anticuboctahedron].", "DFT ends in this structure from a learned potential's guess. From the starting structure it ends in a similar one, which isn't clearly lower.", "Formation energy: −0.003 eV per atom, from hcp Zn (space group P6_3/mmc).", "Magnetism: no moments. No lower state came from starting with parallel spins.", "Band gap (OFR2): none, so it is a metal. The density of states at the Fermi level, averaged over about 0.1 eV, is 0.20 per eV per atom."]}, "run_times": {"this_calculation": ["VASP, OFR2 single point, 6 runs (2 atoms, light settings): from 19 s (1,800 k-points) to 44 s (1,800 k-points, spin-polarised) on 4 vCPUs (AMD EPYC), summing to 3.0 min.", "The learned potential PET-OMat, finite-difference Hessian to precondition DFT's relaxation, 8 runs (2 atoms): 8 to 11 s each on 4 vCPUs, summing to 72 s.", "VASP, OFR2 relaxation, 6 runs (2 atoms): from 94 s (847 k-points, 4 steps) to 6.8 min (2,048 k-points, 10 steps) on 4 vCPUs (AMD EPYC), summing to 22 min.", "VASP, OFR2 relaxation, 2 runs (2 atoms): 2.0 min (4,851 k-points, 5 steps) and 8.2 min (4,400 k-points, 9 steps) on 16 vCPUs.", "VASP, OFR2 single point with band energies (2 atoms, 1,800 k-points, bands at 282 k-points): 72 s on 4 vCPUs (Intel Xeon).", "Together these used 4.6 vCPU-hours."]}}